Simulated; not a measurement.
{"formula": "C12H11ClFeO", "space_group": "P2_1", "property": "Mössbauer parameters", "of": {"nucleus": "57Fe"}, "method": {"name": "r²SCAN+rVV10", "program": "dft", "known_error": "In our tests its isomer shifts missed 37 measured ones by 0.07 mm/s on average, and its splittings were typically a quarter off, but far more in FeSi, FeP and FeSe and where d orbitals are nearly degenerate."}, "notes": ["The parameters are for atoms at rest. Velocities are for the γ ray of 14.41 keV. The splitting has the sign of eQVzz, for the excited level's tabulated quadrupole moment Q of +160 mb (Stone, IAEA, INDC(NDS)-0833, 2021).", "The isomer shift is against α-iron, at room temperature, from the density at the nucleus by a straight line that is fitted to the measured shifts of 37 sites.", "The remaining notes are on the crystal's structure and ground state.", "In a crystal of molecules, the gap in r²SCAN+rVV10 was typically 35 to 45% narrower than by G₀W₀ in our tests."], "values": {"sites": {"Fe": {"isomer_shift_mm_per_s": 0.39, "quadrupole_splitting_mm_per_s": 1.79, "Vzz_1e21_V_per_m2": 10.6, "asymmetry": 0.26, "Vzz_axis": "at 35° to its shortest bond (to C)"}}}, "structure": {"cell": {"a": 7.292, "b": 9.513, "c": 7.429, "beta": 99.42}, "sites": [["Fe", "2a", 0.2006, 0.0004, 0.1635], ["H", "2a", 0.0484, 0.2133, 0.3554], ["H", "2a", 0.1039, 0.3325, 0.9612], ["H", "2a", 0.1273, 0.7585, 0.3488], ["H", "2a", 0.1529, 0.6132, 0.9546], ["H", "2a", 0.2202, 0.9925, 0.5422], ["H", "2a", 0.1866, 0.1217, 0.8173], ["H", "2a", 0.2417, 0.3863, 0.5853], ["H", "2a", 0.2537, 0.8447, 0.8529], ["H", "2a", 0.3794, 0.2528, 0.1145], ["H", "2a", 0.4506, 0.3644, 0.4945], ["H", "2a", 0.4783, 0.8004, 0.1728], ["C", "2a", 0.0353, 0.104, 0.3158], ["C", "2a", 0.0471, 0.402, 0.8512], ["C", "2a", 0.0714, 0.5511, 0.8488], ["C", "2a", 0.0741, 0.8624, 0.3121], ["C", "2a", 0.1247, 0.9874, 0.4147], ["C", "2a", 0.2786, 0.0726, 0.9283], ["C", "2a", 0.3126, 0.9251, 0.948], ["C", "2a", 0.3406, 0.4386, 0.5119], ["C", "2a", 0.3779, 0.1419, 0.084], ["C", "2a", 0.4179, 0.5666, 0.6191], ["C", "2a", 0.4323, 0.9017, 0.1168], ["C", "2a", 0.4761, 0.0367, 0.2008], ["O", "2a", 0.3917, 0.6863, 0.5608], ["Cl", "2a", 0.2201, 0.4824, 0.2912]], "relaxed_in": "r²SCAN+rVV10", "starting_structure": "a measured one from the Crystallography Open Database"}, "ground_state": {"method": "r²SCAN+rVV10", "program": "dft", "energy_above_hull_meV_per_atom": 239, "magnetic_order": "none"}, "notes_on_the_results": {"notes": ["By Löwdin's projections, Fe's d orbitals hold 6.87 electrons, and dxy + dx²−y² − (dxz + dyz)/2 − dz² is +0.60, with z along the axis of Vzz. These counts move charge from anions to cations, so they compare only between sites with like neighbours, and to about 0.03 electron. A positive imbalance makes Vzz more positive, but uneven p orbitals, which aren't counted, often outweigh it."]}, "run_times": {"this_property": ["r²SCAN+rVV10 single point with electric field gradients (52 atoms, 90 k-points): 29 s on 16 vCPUs (AMD EPYC).", "r²SCAN+rVV10 single point (52 atoms, 90 k-points): 49 s on 16 vCPUs (AMD EPYC).", "Together these used 21 vCPU-minutes."]}}